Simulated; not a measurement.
{"molecule": "CuCl(PH3)", "what": "The cross section and rate for the ionisation of chloro(phosphine)copper by electrons, with its polarisability, in the gas", "formula": "H3ClCuP", "ligands": {"PH3": "phosphine"}, "about": "Each species is calculated as one molecule in vacuum, in its lowest form found. Molecules are chosen to fill series, and some have never been made.", "series": ["The ions of MCl(PH3), in the gas", "The ions of Cu(PH3)X, in the gas", "The ions of CuClL (L neutral), in the gas"], "method": {"structure": "The lowest form found of the neutral, a singlet, from starts that the learned potential OrbMol-v2 proposed. It was relaxed in ωB97X-D3(BJ), in PySCF.", "cross_section": "The binary-encounter-Bethe (BEB) model of Kim and Rudd (Phys. Rev. A 50, 3954), a formula with no fitted constant, on the binding and kinetic energies of Hartree–Fock orbitals from PySCF 2.15.1. Those are in def2-TZVP. The level with the largest share (86%) of the orbital that ωB97X-D3(BJ)'s ion lacks is moved to ωB97M-V's vertical ionisation energy, as is any that lies above that, and the others keep Hartree–Fock's energies, which are often too deep. The rates depend strongly on those levels, so they're rougher than the peak. It's the total over all the ions that a collision gives, but leaves out excitation followed by autoionisation. Orbitals of like energies are listed together. Atoms beyond Ne have that basis uncontracted, and SBKJC core potentials, after Huo and Kim (Chem. Phys. Lett. 319, 576). Ionisation from those cores is left out.", "on_G₀W₀'s_levels": "The same sum, on ωB97X-D3(BJ)'s orbitals in that basis, with their binding energies from PySCF's G₀W₀ (density-fitted, by analytic continuation), and with no level moved. Each estimates a band of the photoelectron spectrum, without spin–orbit coupling, though beyond about 20 eV a real band often breaks up into satellites. Levels that DFT puts deeper than 40 eV only keep DFT's energies, and are marked so. A level's make-up is Löwdin's, in the free atoms' orbitals.", "dipole_and_polarisability": "ωB97M-V without its VV10 term, in PySCF, with all electrons in x2c-TZVPPall and diffuse functions. The polarisability is the electronic part alone, from the dipole in small static fields."}, "checks_against_measurements": ["On 1 measured peak cross section of a transition metal's compound, BEB on Hartree–Fock's levels is off by 0.30 Å² (2.0%), but that is too few to judge. BEB on G₀W₀'s levels is off by 9.7%.", "The rates, and the cross sections away from the peak, aren't checked.", "On 23 measured first photoelectron bands of transition metals' compounds (mostly closed shells), G₀W₀ is off by a mean of 0.25 eV (2.6%) and at most 0.7 eV, which passes the limit of 5% that was set beforehand. Their deeper levels aren't checked.", "On 16 measured polarisabilities (of hydrides, halides, three metallocenes and OsO4), ωB97M-V is off by a mean of 0.31 Å³ (3.6%), which passes the limit of 6% that was set beforehand, as do its trends. It had no case like this one, so this counts as unchecked."], "vertical_ionisation_energy_eV": {"ωB97M-V": 9.36, "PBE0-D3(BJ)": 9.21, "r²SCAN-D4": 9.13, "B2GP-PLYP-D3(BJ)": 9.36, "CCSD(T)": 9.58}, "Hartree–Fock_orbitals_[binding_eV,kinetic_eV,electrons]": [[10.0, 36.8, 4, "moved to the ionisation energy"], [10.6, 66.7, 2], [12.2, 83.3, 2], [14.2, 227.6, 4], [14.2, 256.1, 4], [15.3, 126.7, 2], [16.4, 26.9, 4], [25.3, 10.8, 2], [26.6, 16.0, 2], [92.7, 137.4, 6], [141.4, 72.2, 2]], "BEB_cross_section_Å²": {"10 eV": 0.18, "12 eV": 0.86, "15 eV": 2.02, "20 eV": 4.11, "30 eV": 7.07, "50 eV": 9.7, "70 eV": 10.4, "100 eV": 10.3, "200 eV": 8.65, "500 eV": 5.47, "1000 eV": 3.45}, "its_peak": {"eV": 80, "Å²": 10.4}, "BEB_rate_coefficient_for_Maxwellian_electrons_m³_per_s": {"kT = 2 eV": {"value": 4e-16, "with_the_methods'_highest_and_lowest_ionisation_energies": [3.5e-16, 4.5e-16]}, "kT = 3 eV": {"value": 2.8e-15, "with_the_methods'_highest_and_lowest_ionisation_energies": [2.6e-15, 3e-15]}, "kT = 5 eV": {"value": 1.6e-14, "with_the_methods'_highest_and_lowest_ionisation_energies": [1.5e-14, 1.7e-14]}, "kT = 10 eV": {"value": 7.5e-14, "with_the_methods'_highest_and_lowest_ionisation_energies": [7.3e-14, 7.7e-14]}}, "on_G₀W₀'s_levels": {"G₀W₀_levels_[binding_eV,kinetic_eV,electrons,make-up]": [[9.4, 67.8, 4, "82% Cl 3p"], [9.6, 133.8, 2, "45% Cu 3d, 36% Cl 3p"], [10.5, 260.7, 4, "100% Cu 3d"], [11.0, 202.2, 4, "80% Cu 3d"], [11.2, 76.0, 2, "45% Cl 3p, 23% P 3p"], [13.7, 66.8, 2, "49% P 3p, 25% Cu 3d"], [15.7, 19.6, 4, "48% H 1s, 46% P 3p"], [22.7, 15.9, 2, "87% Cl 3s"], [22.8, 10.9, 2, "56% P 3s, 35% H 1s"], [79.4, 137.2, 6, "100% Cu 3p", "DFT's"], [123.3, 72.0, 2, "99% Cu 3s", "DFT's"]], "BEB_cross_section_Å²": {"10 eV": 0.118, "12 eV": 0.771, "15 eV": 1.97, "20 eV": 4.18, "30 eV": 7.46, "50 eV": 10.4, "70 eV": 11.2, "100 eV": 11.3, "200 eV": 9.71, "500 eV": 6.27, "1000 eV": 3.98}, "its_peak": {"eV": 86, "Å²": 11.4}, "BEB_rate_coefficient_for_Maxwellian_electrons_m³_per_s": {"kT = 2 eV": 3.6e-16, "kT = 3 eV": 2.7e-15, "kT = 5 eV": 1.6e-14, "kT = 10 eV": 7.8e-14}, "agreement": "Its first level, at 9.45 eV, is within 1% of ωB97M-V's vertical ionisation energy without its spin–orbit shift. Its peak is 9% above that on Hartree–Fock's levels, and its rate at kT = 3 eV is 4% below theirs."}, "in_ωB97M-V": {"dipole_moment_D": 7.84, "mean_polarisability_Å³": 9.84}, "atoms_in_ωB97X-D3(BJ)_Å": "Cu 0.000 0.000 0.000; Cl 0.917 -1.329 -1.341; P -0.947 1.373 1.386; H -2.350 1.402 1.454; H -0.667 1.248 2.758; H -0.709 2.750 1.242", "run_times": ["ωB97X-D3(BJ) relaxations of a neutral species, with its vibrations, and its single points in four functionals and with spin–orbit coupling, and its ions at that structure, its Hartree–Fock orbitals and its dipole in small fields, in PySCF (6 atoms): 295 s on 4 vCPUs (AMD EPYC).", "ωB97X-D3(BJ) single points of a neutral and its cation, with the neutral's Hartree–Fock orbitals and G0W0 levels, in PySCF (6 atoms): 41 s on 4 vCPUs (Intel Xeon)."]}